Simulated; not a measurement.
{"formula": "Mg3Te4O11", "space_group": "P-1", "property": "band gap", "method": {"name": "HSE06, without phonons or spin–orbit coupling, but for the values that name the coupling", "program": "dft", "known_error": "In our tests on crystals other than halides to which it gave 4 to 6 eV, HSE06 missed 14 measured band gaps by 0.4 eV on average, nearly always too narrow, and 28 edges of absorption by as much, either way."}, "notes": ["HSE06's band edges were sought on its k-mesh, at points where the ground state's bands lie at or near their edges, and where its own levels pointed to a narrower gap. So a place that symmetry doesn't fix is usually taken from those bands, and is only rough.", "The change that spin–orbit coupling makes to the gap is from HSE06 made self-consistent with it.", "Coordinates of k are in the reciprocal axes of the conventional cell."], "values": {"band_gap_eV": 4.16, "gap_type": "indirect", "valence_top_at": "zone-boundary point k = (0, 0, 0.5)", "conduction_bottom_at": "near k = (0.25, 0.01, 0.19)", "least_direct_gap_eV": 4.28, "least_direct_gap_at": "near k = (0.26, 0.01, 0.23)", "band_gap_with_spin_orbit_eV": 4.15, "least_direct_gap_with_spin_orbit_eV": 4.26}, "structure": {"cell": {"a": 8.2, "b": 8.46, "c": 8.955, "alpha": 63.66, "beta": 69.16, "gamma": 71.38}, "sites": [["Mg", "2i", 0.0365, 0.2979, 0.3393], ["Mg", "2i", 0.4205, 0.5315, 0.3548], ["Mg", "2i", 0.4589, 0.1542, 0.0904], ["Te", "2i", 0.1693, 0.8738, 0.2304], ["Te", "2i", 0.1958, 0.5853, 0.9466], ["Te", "2i", 0.2477, 0.22, 0.7577], ["Te", "2i", 0.3062, 0.9409, 0.5506], ["O", "2i", 0.0836, 0.8756, 0.6657], ["O", "2i", 0.1067, 0.4941, 0.8346], ["O", "2i", 0.1608, 0.6712, 0.4409], ["O", "2i", 0.2119, 0.1895, 0.4873], ["O", "2i", 0.2582, 0.366, 0.1208], ["O", "2i", 0.2856, 0.9906, 0.2898], ["O", "2i", 0.338, 0.1101, 0.9524], ["O", "2i", 0.3506, 0.9763, 0.7484], ["O", "2i", 0.3661, 0.7301, 0.1306], ["O", "2i", 0.4098, 0.6143, 0.7773], ["O", "2i", 0.4263, 0.3483, 0.5992]], "relaxed_in": "r²SCAN", "starting_structure": "a calculated one from the Alexandria database"}, "ground_state": {"method": "r²SCAN", "program": "dft", "energy_above_hull_meV_per_atom": 71, "band_gap_eV": 3.39, "band_gap_with_spin_orbit_eV": 3.37, "magnetic_order": "none"}, "run_times": {"this_property": ["HSE06 single point with band energies, 2 runs (36 atoms): 25 s (8 k-points, bands at 2 k-points) and 38 s (12 k-points, bands at 8 k-points) on 16 vCPUs (Intel Xeon).", "HSE06+SOC single point with band energies (36 atoms, 8 k-points, bands at 2 k-points): 3.1 min on 32 vCPUs (Intel Xeon).", "Together these used 2.0 vCPU-hours."]}}